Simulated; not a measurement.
{"material": "amorphous Si₀.₆Ti₀.₄O₂ on 4H-SiC", "family": "amorphous insulators on GaN and silicon carbide", "design": {"channel": "4H-SiC", "host": "Si", "guest": "Ti", "share": 0.4, "nitrogen": 0}, "what": "one cell of amorphous Si₀.₆Ti₀.₄O₂", "formula": "Ti15O74Si22", "method": "Quenched from the melt with the learned potential PET-MAD, which also gave the vibrations, and relaxed with its cell in r²SCAN (our DFT code). The gap with vibrations is from one snapshot, so its difference from the gap at rest is noisy. A gap is at Γ. It passes over one filled level for every 20 anions, and up to as many empty ones that are spread over fewer than ten atoms. The optical permittivity is from r²SCAN in VASP.", "check_against_measurements": {"summary": "Barriers for holes were compared with 18 photoemission values from three groups, mostly of simple oxides on GaN. A change of insulator within one group's values was 0.63 eV off, against 1.03 eV for predicting no change, but among the metal oxides alone it was hardly better than predicting no change. Barriers for electrons failed the same check (1.6 eV off, no better than no change), and oxynitrides, the interface's own dipole and the other properties are unchecked.", "properties": {"barrier for holes": {"bar": "missed, with an error in a change of 0.63 eV, where 0.5 was allowed and predicting no change gives 1.03", "least_change_taken_as_resolved": "0.65 eV"}}, "failed": {"barrier for electrons": "an error in a change of 1.63 eV, against a bar of 0.50 and 1.60 for predicting no change"}}, "known_limit": "Against 12 measured cases on GaN and SiC, ten of this method's conduction edges were within about 0.8 eV, as often high as low. MgO's was about 3 eV too low, and that of an oxide of Al and Ti 1.5 eV too high. So a change in the barrier for electrons between insulators was no better than predicting none.", "caveats": ["By our own rule, a cell is partly crystallised if its cations' strongest Bragg peak is over half a perfect crystal's. Glassy ones have 0.15 to 0.4 of it, and some lie between.", "The hybrid's gaps of these glasses can miss those of real films by about 2 eV either way. Silica's is 9.9 eV against a measured 8.9 (Afanas'ev and Stesmans, 2000), and MgO's barriers on GaN are 2.3 eV for holes and 0.1 for electrons, against a measured 1.2 and 2.8 (Supardan and colleagues, 2019)."], "quench_ps": 13.8, "partly_crystallised": false, "density_g_cm3": 2.511, "optical_permittivity_zz": 2.78, "gap_ev": {"r2scan": 4.112, "hse06": 5.418, "dielectric_dependent_pbe0": 7.341, "dielectric_dependent_pbe0_with_vibrations": 7.033}, "cations": {"Si": {"anions_around": 4.0, "median_bond_angstrom": 1.624}, "Ti": {"anions_around": 4.533, "median_bond_angstrom": 1.839}}, "largest_force_left_ev_angstrom": 0.048, "structure_from_learned_potential": {"lattice_angstrom": [[11.866, 0.0, 0.0], [0.0, 11.866, 0.0], [0.0, 0.0, 11.866]], "sites_fractional": [["Si", 0.0456, 0.2499, 0.4144], ["O", 0.3481, 0.5024, 0.6399], ["Ti", 0.1173, 0.5582, 0.1211], ["O", 0.1275, 0.5512, 0.2764], ["O", 0.5923, 0.4697, 0.6197], ["Si", 0.6683, 0.7583, 0.3183], ["Si", 0.5448, 0.4706, 0.0848], ["O", 0.8506, 0.0219, 0.2563], ["O", 0.3497, 0.2199, 0.3661], ["O", 0.1392, 0.8509, 0.8943], ["O", 0.4519, 0.24, 0.5674], ["Ti", 0.1829, 0.7068, 0.4349], ["Ti", 0.4711, 0.5412, 0.5603], ["O", 0.6999, 0.7131, 0.1938], ["O", 0.2167, 0.8724, 0.1097], ["O", 0.9881, 0.4512, 0.7301], ["O", 0.5466, 0.8266, 0.7615], ["O", 0.4816, 0.6863, 0.6006], ["O", 0.9142, 0.2501, 0.446], ["Si", 0.2104, 0.3128, 0.0614], ["O", 0.1136, 0.2183, 0.0738], ["O", 0.3191, 0.458, 0.8516], ["Si", 0.1352, 0.8026, 0.0229], ["Si", 0.7954, 0.5631, 0.4152], ["O", 0.9163, 0.5329, 0.3603], ["O", 0.4513, 0.2829, 0.7959], ["O", 0.6085, 0.3723, 0.1584], ["O", 0.2418, 0.1012, 0.2084], ["O", 0.5293, 0.9016, 0.5454], ["O", 0.8772, 0.1714, 0.0817], ["Ti", 0.6794, 0.9458, 0.9827], ["Ti", 0.9132, 0.3223, 0.7756], ["O", 0.4975, 0.0797, 0.7104], ["O", 0.7032, 0.4899, 0.3452], ["O", 0.82, 0.9618, 0.046], ["Si", 0.7216, 0.4247, 0.6106], ["Si", 0.8103, 0.2088, 0.5227], ["O", 0.4753, 0.5031, 0.4075], ["Ti", 0.8155, 0.0485, 0.7487], ["O", 0.0308, 0.0278, 0.1394], ["O", 0.8939, 0.344, 0.9282], ["O", 0.5389, 0.7188, 0.3434], ["Ti", 0.5753, 0.4226, 0.3084], ["Si", 0.0489, 0.5105, 0.3828], ["O", 0.4759, 0.5182, 0.1972], ["O", 0.3918, 0.6598, 0.7964], ["Si", 0.1105, 0.1312, 0.1799], ["Si", 0.894, 0.0431, 0.1281], ["Ti", 0.0595, 0.8734, 0.7638], ["Ti", 0.1433, 0.1513, 0.6603], ["O", 0.3665, 0.9018, 0.2976], ["Si", 0.333, 0.2028, 0.231], ["O", 0.3417, 0.7091, 0.2012], ["O", 0.69, 0.2508, 0.9995], ["Ti", 0.5953, 0.1886, 0.1096], ["Si", 0.4672, 0.2092, 0.4358], ["Si", 0.9343, 0.6742, 0.0121], ["O", 0.9985, 0.7919, 0.0463], ["Si", 0.2554, 0.9066, 0.6049], ["O", 0.1564, 0.4351, 0.0426], ["O", 0.0854, 0.596, 0.4834], ["O", 0.793, 0.5249, 0.5468], ["O", 0.3395, 0.8464, 0.6921], ["O", 0.2993, 0.2767, 0.9637], ["O", 0.0811, 0.3814, 0.4076], ["O", 0.1813, 0.8087, 0.5471], ["O", 0.7572, 0.6948, 0.4024], ["O", 0.8541, 0.1745, 0.648], ["O", 0.0613, 0.1897, 0.2936], ["O", 0.5575, 0.2931, 0.3796], ["O", 0.4489, 0.1881, 0.1634], ["O", 0.9686, 0.5805, 0.1063], ["O", 0.6194, 0.805, 0.009], ["Ti", 0.5884, 0.9559, 0.6839], ["O", 0.7234, 0.313, 0.5319], ["O", 0.6618, 0.8939, 0.3309], ["Ti", 0.4225, 0.6316, 0.3045], ["O", 0.1564, 0.9791, 0.6745], ["O", 0.3195, 0.984, 0.5141], ["O", 0.4804, 0.4055, 0.9854], ["O", 0.6909, 0.987, 0.8354], ["O", 0.1817, 0.5984, 0.7551], ["O", 0.7779, 0.3866, 0.7275], ["O", 0.9399, 0.9618, 0.7756], ["O", 0.0504, 0.2267, 0.7446], ["O", 0.1686, 0.7944, 0.3098], ["O", 0.837, 0.1626, 0.8566], ["O", 0.3227, 0.6522, 0.4242], ["O", 0.6703, 0.1488, 0.232], ["Si", 0.6801, 0.6951, 0.0601], ["Si", 0.2746, 0.8277, 0.2274], ["O", 0.9814, 0.6259, 0.8932], ["O", 0.1162, 0.1872, 0.5139], ["O", 0.2879, 0.1754, 0.6993], ["O", 0.5893, 0.0475, 0.044], ["Si", 0.3905, 0.3529, 0.8963], ["O", 0.7298, 0.985, 0.6364], ["Si", 0.4421, 0.7564, 0.7131], ["Si", 0.4237, 0.1929, 0.6944], ["Ti", 0.7184, 0.0409, 0.3271], ["Si", 0.3097, 0.5559, 0.761], ["O", 0.177, 0.6717, 0.0387], ["O", 0.0092, 0.7466, 0.7034], ["O", 0.2755, 0.3183, 0.1828], ["O", 0.6146, 0.5766, 0.0365], ["Si", 0.8218, 0.2344, 0.973], ["O", 0.7507, 0.1058, 0.4583], ["O", 0.5141, 0.0825, 0.4079], ["Ti", 0.0314, 0.5966, 0.7551], ["Ti", 0.4447, 0.9475, 0.4294], ["O", 0.8016, 0.6883, 0.0001]]}, "structure_after_r2scan": {"lattice_angstrom": [[12.043, -0.02, -0.101], [-0.02, 11.839, -0.266], [-0.101, -0.266, 11.695]], "sites_fractional": [["Si", 0.0479, 0.2463, 0.4129], ["O", 0.3533, 0.5014, 0.6499], ["Ti", 0.1159, 0.5639, 0.1281], ["O", 0.12, 0.5593, 0.2908], ["O", 0.5989, 0.4709, 0.63], ["Si", 0.6771, 0.7567, 0.3233], ["Si", 0.551, 0.4666, 0.0916], ["O", 0.8633, 0.0265, 0.2547], ["O", 0.3501, 0.2237, 0.3602], ["O", 0.1318, 0.8469, 0.8888], ["O", 0.4435, 0.2474, 0.5686], ["Ti", 0.1786, 0.6983, 0.4215], ["Ti", 0.4762, 0.537, 0.5724], ["O", 0.7083, 0.7058, 0.1976], ["O", 0.2201, 0.8689, 0.1029], ["O", 0.9908, 0.4397, 0.7208], ["O", 0.53, 0.843, 0.7679], ["O", 0.4813, 0.6846, 0.6094], ["O", 0.918, 0.2465, 0.4409], ["Si", 0.2073, 0.3153, 0.0587], ["O", 0.1136, 0.2189, 0.0682], ["O", 0.3299, 0.4747, 0.8688], ["Si", 0.1315, 0.8002, 0.0177], ["Si", 0.7978, 0.5669, 0.4305], ["O", 0.9163, 0.5307, 0.3773], ["O", 0.4469, 0.2918, 0.7957], ["O", 0.6146, 0.3718, 0.167], ["O", 0.2454, 0.1022, 0.1942], ["O", 0.5184, 0.8993, 0.5447], ["O", 0.88, 0.1723, 0.0829], ["Ti", 0.6794, 0.9395, 0.9755], ["Ti", 0.9138, 0.3169, 0.7764], ["O", 0.4939, 0.0871, 0.7086], ["O", 0.7034, 0.4922, 0.3608], ["O", 0.818, 0.9619, 0.0415], ["Si", 0.7277, 0.4314, 0.6207], ["Si", 0.8155, 0.2154, 0.5202], ["O", 0.4746, 0.5093, 0.414], ["Ti", 0.8122, 0.0467, 0.7402], ["O", 0.0335, 0.0262, 0.1244], ["O", 0.8971, 0.3411, 0.9325], ["O", 0.5474, 0.7231, 0.3457], ["Ti", 0.577, 0.4239, 0.3186], ["Si", 0.0478, 0.5078, 0.396], ["O", 0.4831, 0.5178, 0.2043], ["O", 0.3817, 0.6746, 0.8025], ["Si", 0.1144, 0.1297, 0.1703], ["Si", 0.8981, 0.0437, 0.1229], ["Ti", 0.0532, 0.8684, 0.7556], ["Ti", 0.1417, 0.1486, 0.6623], ["O", 0.3622, 0.8998, 0.2961], ["Si", 0.3355, 0.2043, 0.2222], ["O", 0.3484, 0.7031, 0.1956], ["O", 0.6941, 0.2506, 0.0029], ["Ti", 0.5966, 0.1859, 0.1057], ["Si", 0.4632, 0.2125, 0.4357], ["Si", 0.9347, 0.6695, 0.0071], ["O", 0.997, 0.7903, 0.0423], ["Si", 0.2441, 0.9067, 0.5972], ["O", 0.151, 0.437, 0.0493], ["O", 0.0932, 0.5911, 0.4999], ["O", 0.7954, 0.5368, 0.565], ["O", 0.3268, 0.8431, 0.6814], ["O", 0.2909, 0.2838, 0.955], ["O", 0.0821, 0.3782, 0.4066], ["O", 0.1693, 0.8135, 0.5281], ["O", 0.7631, 0.6982, 0.4127], ["O", 0.8573, 0.1804, 0.6469], ["O", 0.0674, 0.1838, 0.2898], ["O", 0.5561, 0.2948, 0.3865], ["O", 0.4513, 0.1884, 0.1579], ["O", 0.9706, 0.5819, 0.1049], ["O", 0.6259, 0.7985, 0.0113], ["Ti", 0.581, 0.9622, 0.6821], ["O", 0.7353, 0.3239, 0.5303], ["O", 0.6797, 0.8926, 0.3314], ["Ti", 0.4284, 0.637, 0.3085], ["O", 0.1489, 0.9779, 0.673], ["O", 0.3098, 0.9894, 0.5159], ["O", 0.4816, 0.3939, 0.9967], ["O", 0.6956, 0.9786, 0.8275], ["O", 0.1803, 0.5894, 0.76], ["O", 0.7814, 0.39, 0.7378], ["O", 0.9315, 0.9543, 0.7601], ["O", 0.0516, 0.22, 0.7531], ["O", 0.1684, 0.7821, 0.2925], ["O", 0.8342, 0.1596, 0.8551], ["O", 0.3221, 0.6632, 0.4204], ["O", 0.6696, 0.1393, 0.2272], ["Si", 0.6852, 0.6889, 0.0613], ["Si", 0.276, 0.8198, 0.2199], ["O", 0.9771, 0.6193, 0.8845], ["O", 0.1148, 0.1862, 0.5154], ["O", 0.2855, 0.1751, 0.7007], ["O", 0.5892, 0.0453, 0.0309], ["Si", 0.3879, 0.3589, 0.9008], ["O", 0.7167, 0.9967, 0.6263], ["Si", 0.4319, 0.764, 0.7154], ["Si", 0.4179, 0.198, 0.6936], ["Ti", 0.7306, 0.0387, 0.3209], ["Si", 0.3102, 0.561, 0.7698], ["O", 0.1699, 0.6688, 0.0358], ["O", 0.0105, 0.7372, 0.6946], ["O", 0.2788, 0.32, 0.1784], ["O", 0.6181, 0.5693, 0.0384], ["Si", 0.8235, 0.2342, 0.9752], ["O", 0.7496, 0.1134, 0.4542], ["O", 0.5057, 0.0836, 0.4132], ["Ti", 0.0327, 0.5868, 0.7458], ["Ti", 0.4331, 0.9523, 0.4323], ["O", 0.803, 0.6795, 0.9984]]}, "run_times": ["r²SCAN and HSE06 on the channel's crystal in our DFT code (8 atoms): 8 s on 16 vCPUs (Intel Xeon).", "melt, quench and vibrations of the glass with PET-MAD, 6 runs (111 atoms): 844 to 1,694 s each on 4 vCPUs (AMD EPYC, Intel Xeon).", "r²SCAN relaxation of the glass in our DFT code, 6 runs (111 atoms): 128 to 650 s each on 16 vCPUs (AMD EPYC).", "levels of the glass in our DFT code, once with HSE06 and twice with dielectric-dependent PBE0, 6 runs (111 atoms): 292 to 588 s each on 16 vCPUs (AMD EPYC, Intel Xeon).", "melt and quench of the insulator on the channel with PET-MAD, 10 runs (285 atoms): 704 to 1,877 s each on 16 vCPUs (AMD EPYC, Intel Xeon).", "r²SCAN relaxation of the stack in our DFT code, 10 runs (381 atoms): 208 to 591 s each on 16 vCPUs (AMD EPYC, Intel Xeon)."]}